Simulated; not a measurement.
{"formula": "Y5Cu2Zn", "space_group": "I4/mcm", "property": "electric field gradients and quadrupole couplings", "method": {"name": "r²SCAN", "program": "dft", "known_error": "These runs use the DFT code's usual PAW data, as the ground state did."}, "notes": ["The gradients are for atoms at rest. Vzz is the tensor's principal value of largest size. A coupling is the size of eQVzz/h, for the isotope's tabulated quadrupole moment Q (Stone, IAEA, INDC(NDS)-0833, 2021). A site's number counts its element's sites in the structure's order.", "The gradients are those of the magnetic state, whose order, uneven filling of the orbitals or slight distortion can give a site a gradient or an asymmetry that the structure's symmetry forbids. Where it makes a site's atoms differ, the largest is given. An NQR line leaves out the hyperfine field of that order, which would split it."], "caution": "Some of these results are doubtful; see the notes after them.", "values": {"sites": {"Y1": {"Vzz_1e21_V_per_m2": 3.47, "asymmetry": 0.0}, "Y2": {"Vzz_1e21_V_per_m2": 3.81, "asymmetry": 0.18}, "Cu": {"Vzz_1e21_V_per_m2": -3.33, "asymmetry": 0.88, "Vzz_axis": "at right angles to c (towards a neighbouring Cu)", "isotope": "63Cu", "quadrupole_coupling_size_MHz": 17.7, "highest_NQR_line_MHz": 9.94}, "Zn": {"Vzz_1e21_V_per_m2": 0.91, "asymmetry": 0.0, "isotope": "67Zn", "quadrupole_coupling_size_MHz": 2.67, "highest_NQR_line_MHz": 0.802}}}, "structure": {"cell": {"a": 7.843, "c": 12.75}, "sites": [["Y", "4c", 0, 0, 0], ["Y", "16l", 0.1606, 0.6606, 0.1427], ["Cu", "8h", 0.3746, 0.8746, 0], ["Zn", "4a", 0, 0, 0.25]], "relaxed_in": "r²SCAN", "starting_structure": "a calculated one from the Alexandria database"}, "ground_state": {"method": "r²SCAN", "program": "dft", "energy_above_hull_meV_per_atom": 49, "magnetic_order": "ferromagnetic", "kind_of_order_is_decided_in_this_method": false}, "notes_on_the_results": {"notes": ["By Löwdin's projections in the DFT code, Cu's d orbitals hold 9.67 electrons, and dxy + dx²−y² − (dxz + dyz)/2 − dz² is +0.01, with z along the axis of Vzz. These counts move charge from anions to cations, so they compare only between sites with like neighbours, and to about 0.03 electron. A positive imbalance makes Vzz more positive, but uneven p orbitals, which aren't counted, often outweigh it.", "At Y1, Y2 and Zn, a coarser mesh of k-points may change the gradient by up to a quarter, or by 0.04 × 10²¹ V/m² where it is small.", "Where the asymmetry is near 1, Vzz's sign and axis say little.", "The remaining notes are on the crystal's structure and ground state.", "The magnetic order is undecided, since the lowest states are too close to rank with confidence. DFT often gives a metal weak moments that the real one lacks, so this one's may not be real."]}, "run_times": {"this_property": ["r²SCAN single point with electric field gradients (16 atoms, 8×8×8 k-mesh, spin-polarised): 2.5 min on 16 vCPUs (Intel Xeon).", "r²SCAN single point with electric field gradients on a coarser k-mesh as a check (16 atoms, 245 k-points, spin-polarised): 4.5 min on 4 vCPUs (Intel Xeon).", "r²SCAN single point, 2 runs (16 atoms, 245 k-points, spin-polarised): 82 s to 2.7 min each on 16 vCPUs (Intel Xeon).", "Together these used 2.0 vCPU-hours."]}}